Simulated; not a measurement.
{"title": "First ligand exchange, on amorphous InGaZnO₄ with 6.9 OH per nm²: MgCp₂ binds at O–H and loses Cp as CpH", "sort": "first ligand exchange", "process": "Steps of this sort occur in a precursor's half-cycle of atomic layer deposition. These molecules and this surface are one of many combinations that were calculated for comparison, and need not be a working process.", "equation": "O–H* + MgCp₂ → O–Mg(C₅H₅)* + CpH", "notation": "A star marks what is bound to the surface. Cp is cyclopentadienyl.", "surface": "amorphous InGaZnO₄ with 6.9 OH per nm²", "molecules": ["MgCp₂, bis(cyclopentadienyl)magnesium", "CpH, cyclopentadiene"], "series": [{"series": "on several surfaces: MgCp₂ binds at X–H and loses Cp as CpH", "what_changes": "the surface", "here": "amorphous InGaZnO₄ with 6.9 OH per nm²"}, {"series": "on amorphous InGaZnO₄ with 6.9 OH per nm²: M(C₅H₅)₂ binds at O–H and loses Cp as CpH", "what_changes": "the central atom M", "here": "Mg"}, {"series": "on amorphous InGaZnO₄ with 6.9 OH per nm²: MgCp₂ loses one Cp after another, the first as it arrives from the gas", "what_changes": "the number of ligands already lost", "here": 0}], "method": {"slab": "The slab was cut from a glass that the learned potential PET-MAD-S 1.6 quenched from the melt, and that r²SCAN+rVV10 relaxed to zero stress. Its lower part is held, and carries three split water molecules. That potential placed the water, and annealed the slab, and r²SCAN+rVV10 then chose among several forms. This is one patch of 1.2 nm² of one glass, whose sites differ from each other and from other patches'. For this record DFT relaxed all but the 49 held atoms of the slab's 105 (Ga₁₂In₁₂Zn₁₂H₁₄O₅₅), in a periodic cell of 10.83 by 10.76 Å at 88° (1.16 nm²) that is 27.5 Å high. Any DFT that went into making the slab beforehand, as for its lattice constants, was done in our DFT code, another plane-wave PAW code.", "dft": "Plane-wave PAW DFT in VASP 6.6.1, with a cutoff of 500 eV, the Γ point alone, Gaussian smearing of 0.01 eV and a dipole correction. Each gas is one molecule in a box, at the same cutoff. The PAW datasets are VASP's C_GW_new, Ga_d, H_GW, In_d, Mg, O_GW_new and Zn_GW, whose projectors are applied in real space on slabs. Structures were converged on r²SCAN+rVV10's own forces, to 0.03 eV/Å unless a doubt says otherwise, by our optimiser, in which a learned potential only chooses the next point. Each energy is then a single point from a fresh start, with its total moment held at a whole number. Where a closed shell on a slab had orbitals that polarise easily, or a narrow gap, a start with opposed moments was tried too, and a triplet if that won, if the gap was narrow or, in r²SCAN+rVV10, if one atom had filled and empty levels close together. A molecule with a small gap was tried at other total moments. Other methods began from r²SCAN+rVV10's moments, and on a slab kept an open shell's total. The lowest state is given, and that search can miss a lower one. The values in HSE06-D3(BJ), rev-vdW-DF2 and RPBE are such single points on r²SCAN+rVV10's structures, and not those methods' own minima or saddles. RPBE has no dispersion term, so can put a state that dispersion binds, as it does a large adsorbed molecule, far too high. Short launches in RPBE start each run, seed its spins, and print the charges of r²SCAN+rVV10's orbitals, which they then hold still. Their energies and forces, of which VASP can warn, aren't used.", "search": "Paths were searched with the potential PET-MAD (PET-MAD-S 1.6, learned from r²SCAN without spin), with D3(BJ) added. From 32 choices of reacting atoms it relaxed 279 poses with the bonds half made, tried to climb from 33 of them to saddles, and drove the bonds from 20 other starts, and found 48 paths, repeats included. The choices were of these sorts: at an OH bonded to one Ga, with that group's own hydrogen; at an OH bonded to two Zn, with that group's own hydrogen; at an OH bonded to one Ga and one In, with that group's own hydrogen; at an OH bonded to one Ga, with the proton of a neighbour, an OH bonded to one Ga; at an OH bonded to two Zn, with the proton of a neighbour, an OH bonded to one In and one Zn; at an OH bonded to one Ga, with the proton of a neighbour, an OH bonded to two Zn; at an OH bonded to one Ga and one In, with the proton of a neighbour, an OH bonded to one Ga and one In; at an OH bonded to one Ga and one In, with that group's own hydrogen, from a start that also touches an OH bonded to two Zn; and 3 more. A second learned potential made 184 further searches for saddles and relaxed 200 poses of the adsorbed gas. 9 of the lowest paths were then tried in DFT. The record gives one that runs downhill from the gas if there is one, and otherwise the lowest, preferring those without side reactions. Each saddle has a negative curvature in DFT, and was followed down on both sides. A lower path, or another reaction altogether, may exist. Any barrier between the gas and the path's start wasn't searched for in DFT.", "zero_point_terms": "They are harmonic, from the vibrations of 15 atoms at and around the reacting bonds, with all the others held. Each is for r²SCAN+rVV10's own states, and needn't suit a method whose value is between others. None is given for a value whose free molecule isn't wholly among those atoms. DFT's are from central differences of 0.03 Å, which soften the turning of an X–H, so that a free H₂'s or HF's reads up to about 200i cm⁻¹. "}, "known_errors": ["This sort of step missed our check against measurements. Against 4 measured apparent activation energies, of silanes with silica's OH and of water with Al–CH₃, with zero-point terms added, r²SCAN+rVV10 was off by 0.27 eV on average (31% of their mean size), and too low in 2. On the same structures the error was 0.26 eV (30%) in HSE06-D3(BJ), 0.28 eV (33%) in rev-vdW-DF2, 0.48 eV (56%) in RPBE. Of 5 differences over 0.3 eV between those cases, r²SCAN+rVV10 had the right sign in 3, and was off by 0.45 eV (55%) on average. One reference was measured in supercritical CO₂, and one is our slope through two measured rates. No barrier of a metal precursor, or on a nitride, was checked. As a rough test of energies, one molecule's ligand exchanges in r²SCAN+rVV10 released this share of a whole cycle's measured heat, which includes the film's condensation: 72% for Al₂O₃. These checks, and any counts of repeated searches, are from calculations in our DFT code, another code. On our DFT code's structures for 81 cases, VASP's barriers and energies differed from that code's by a mean 0.016 eV in r²SCAN+rVV10 (1.4% of their mean size), by 0.009 eV or less in HSE06-D3(BJ) and RPBE (under 1%), and by 0.031 eV in rev-vdW-DF2 (3%). In the 38 quickest of 64 cases that were repeated whole, r²SCAN+rVV10's values differed by a median 0.013 eV (1%). But three of those searches ended with another path or site, and had values up to fourfold, or 1.5 eV, apart.", "In 97 random steps of this kind, searched with one potential, a second search with twice the tries found a path more than 0.1 eV lower, or one with no barrier, in 16, where barriers averaged 0.9 eV. Three slower ones hadn't ended, and neither search can find a mechanism that wasn't among its routes.", "In our DFT code, a finer k-mesh moved barriers and reaction energies by under 0.01 eV on average (under 1%), and by 0.17 eV at most.", "Energies are electronic ones, extrapolated to no smearing, with no zero-point, thermal or entropy terms and no spin–orbit coupling. They hold for this slab and coverage, and the slab's size wasn't varied for this case."], "doubts": ["Some of these results are doubtful; see the notes after them."], "reacting_bonds": {"site_and_mechanism": "at an OH bonded to two Zn, with that group's own hydrogen", "bonds_to_form": ["H95–C117", "Mg106–O94"], "bonds_to_break": ["O94–H95"], "bonds_free_to_break_or_stay": ["Mg106–C117", "Mg106–C118", "Mg106–C119", "Mg106–C120", "Mg106–C121"]}, "outcome": "One saddle was found on the path. The path's largest rise is from the adsorbed complex to the products apart.", "values": [{"quantity": "barrier", "definition": "The energy of the saddle less that of the adsorbed complex. The path itself starts 0.28 eV above the latter, and no barrier between those two was calculated.", "eV": null, "withheld_because": ["In the adsorbed complex, Mg106–C117, Mg106–C118, Mg106–C119 and Mg106–C121 parted, so that isn't a state of the whole gas."]}, {"quantity": "saddle's energy from the gas", "definition": "The energy of the saddle less that of the reactants apart. It's negative where the saddle lies below the gas's level.", "eV": {"r²SCAN+rVV10": -1.18, "HSE06-D3(BJ)": -1.24, "rev-vdW-DF2": -1.11, "RPBE": 0.13}, "agreement": "The slab's 3 methods with dispersion agree on the sign, and span 0.13 eV, or 11% of r²SCAN+rVV10's value. RPBE, without dispersion, has the opposite sign to r²SCAN+rVV10."}, {"quantity": "reverse barrier", "definition": "The energy of the saddle less that of the path's end.", "eV": {"r²SCAN+rVV10": 0.41, "HSE06-D3(BJ)": 0.48, "rev-vdW-DF2": 0.45, "RPBE": 0.65}, "agreement": "The slab's 3 methods with dispersion span 0.07 eV, or 17% of r²SCAN+rVV10's value.", "zero_point_term_to_add_eV": {"r²SCAN+rVV10": -0.13}}, {"quantity": "largest rise", "definition": "Each method's own largest rise from one state to a later one, between the reactants and the products, among the states that it calculated. In r²SCAN+rVV10 it's from the adsorbed complex to the products apart.", "eV": null, "withheld_because": ["In the adsorbed complex, Mg106–C117, Mg106–C118, Mg106–C119 and Mg106–C121 parted, so that isn't a state of the whole gas."]}, {"quantity": "adsorption energy", "definition": "The energy of the adsorbed complex less that of the reactants apart. In that state a ligand has largely left its centre, so the gas isn't merely adsorbed. Places near the reacting sites were searched, and DFT also began from the lowest pose of a separate search over the whole face.", "eV": null, "withheld_because": ["In the adsorbed complex, Mg106–C117, Mg106–C118, Mg106–C119 and Mg106–C121 parted, so that isn't a state of the whole gas."]}, {"quantity": "reaction energy", "definition": "The energy of the products apart less that of the reactants apart. It's negative where the step releases energy. The surface after was relaxed from this path's end, and may not be in its lowest form.", "eV": {"r²SCAN+rVV10": -0.88, "HSE06-D3(BJ)": -0.98, "rev-vdW-DF2": -0.99, "RPBE": -0.82}, "agreement": "The slab's 3 methods with dispersion agree on the sign, and span 0.11 eV, or 12% of r²SCAN+rVV10's value. RPBE, without dispersion, has the same sign as r²SCAN+rVV10."}, {"quantity": "reaction energy to the lowest product found", "definition": "The same equation's energy, to the lowest product of a separate search over sites and conformers, which a learned potential proposed and DFT relaxed. No path to that product was calculated. This case's series take this value. Its route or site, before it relaxed: at an OH bonded to one Ga and one In, with that group's own hydrogen, from a start that also touches an O atom bonded to two Ga and one In. In it O54 is bonded to Ga51, Ga65 and In59; O76 is bonded to Ga65, Mg106 and In63; Mg106 is bonded to O76, O100, C118, C119, C117, C120 and C121.", "eV": {"r²SCAN+rVV10": -1.18, "HSE06-D3(BJ)": -1.37, "rev-vdW-DF2": -1.21, "RPBE": -0.86}, "agreement": "The slab's 3 methods with dispersion agree on the sign, and span 0.19 eV, or 16% of r²SCAN+rVV10's value. RPBE, without dispersion, has the same sign as r²SCAN+rVV10."}, {"quantity": "reaction energy before anything leaves", "definition": "The energy of the path's end less that of the reactants apart.", "eV": {"r²SCAN+rVV10": -1.59, "HSE06-D3(BJ)": -1.72, "rev-vdW-DF2": -1.56, "RPBE": -0.52}, "agreement": "The slab's 3 methods with dispersion agree on the sign, and span 0.16 eV, or 10% of r²SCAN+rVV10's value. RPBE, without dispersion, has the same sign as r²SCAN+rVV10."}, {"quantity": "desorption energy of what leaves", "definition": "The energy of the products apart less that of the path's end. It includes the surface's relaxation afterwards, and no barrier to it was searched for.", "eV": {"r²SCAN+rVV10": 0.7, "HSE06-D3(BJ)": 0.74, "rev-vdW-DF2": 0.58, "RPBE": -0.3}, "agreement": "The slab's 3 methods with dispersion agree on the sign, and span 0.16 eV, or 23% of r²SCAN+rVV10's value. RPBE, without dispersion, has the opposite sign to r²SCAN+rVV10.", "zero_point_term_to_add_eV": {"r²SCAN+rVV10": -0.02}}], "rate_constants": {"about": "log₁₀ of rates in s⁻¹ over one saddle at one site, by harmonic transition-state theory. Each takes its method's energies, and r²SCAN+rVV10's quantum vibrations of the atoms that the zero-point terms cover, with those under 50 cm⁻¹ raised to that. The spread is that of the methods with dispersion. It isn't the whole error, since tunnelling, other paths, anharmonic motion and the other atoms' entropy are left out. None is given where a barrier is too low for the theory, or from a molecule that the method binds by under 3kT. They haven't been checked against measurements, and aren't rates of growth or etching.", "tables": [{"of": "Backwards from the path's end over the saddle. The molecule can desorb instead, so this doesn't rank gases by how readily they react.", "rates": [{"celsius": 100, "log10_per_second": {"r²SCAN+rVV10": 8.2, "HSE06-D3(BJ)": 7.3, "rev-vdW-DF2": 7.6, "RPBE": null}, "spread_in_decades": 0.9}, {"celsius": 200, "log10_per_second": {"r²SCAN+rVV10": 9.0, "HSE06-D3(BJ)": 8.3, "rev-vdW-DF2": 8.6, "RPBE": null}, "spread_in_decades": 0.7}, {"celsius": 300, "log10_per_second": {"r²SCAN+rVV10": 9.5, "HSE06-D3(BJ)": 9.0, "rev-vdW-DF2": 9.2, "RPBE": null}, "spread_in_decades": 0.5}, {"celsius": 400, "log10_per_second": {"r²SCAN+rVV10": 9.9, "HSE06-D3(BJ)": 9.5, "rev-vdW-DF2": 9.6, "RPBE": null}, "spread_in_decades": 0.4}]}]}, "notes": ["HSE06-D3(BJ)'s exact exchange is on VASP's coarser grid (PRECFOCK = Fast). "], "states": {"about": "All of these are r²SCAN+rVV10's, unless a key names another method. An atom's number is its place in the cell, and a bonded neighbour is any atom within about 1.3 times the sum of the covalent radii, which at a saddle can be a mere contact. Energies count from the surface before the step, with any arriving gas far away. An imaginary wavenumber is from DFT's curvature along a direction that the optimiser's model gave, so its size is roughly a lower limit. Stiff vibrations are the harmonic ones above 1300 cm⁻¹, of the atoms around the reacting bonds alone. A slab's gap and edges are those of the whole thin slab at its k-points, surface states and underside included, so they aren't the material's own. Where a molecule has no bound empty level, its LUMO is a state of its box. The dipole is the whole cell's, and is positive where its positive end is on top. Bader's charges are from VASP's smooth valence density, in basins that critic2 found, and in tests lay up to 0.23 e from those of our DFT code (about 6% of Si's, and 10% of H's). Bader's charges are left out where their basins were doubtful, and on a slab with covalent bonds between like atoms, where their signs can mislead. Hirshfeld's are on another scale, and are usually several times smaller. ", "in_order": [{"state": "the surface before the step", "is": "a minimum", "lengths_Å": {"O94–H95": 0.96}, "stiff_vibrations_per_cm": [3812], "bonded_neighbours_Å": {"O94": "H95 0.96, Zn62 1.96, Zn73 2.00", "H95": "O94 0.96"}, "bader_charges_e": {"O94": -1.27, "H95": 0.61}, "hirshfeld_charges_e": {"O94": -0.32, "H95": 0.14}, "gap_eV": {"r²SCAN+rVV10": 1.87, "HSE06-D3(BJ)": 3.01}, "band_edges_from_the_vacuum_eV": {"r²SCAN+rVV10": {"highest_filled": -5.86, "lowest_empty": -3.99}, "HSE06-D3(BJ)": {"highest_filled": -6.69, "lowest_empty": -3.68}}, "dipole_e_Å": -0.34}, {"state": "the arriving gas", "is": "a molecule of MgC₁₀H₁₀", "lengths_Å": {"Mg106–C117": 2.32, "Mg106–C118": 2.32, "Mg106–C119": 2.32, "Mg106–C120": 2.32, "Mg106–C121": 2.32}, "bonded_neighbours_Å": {"Mg106": "10 C at 2.32 to 2.32", "C117": "H122 1.08, C118 1.42, C121 1.42, Mg106 2.32", "C118": "H123 1.08, C117 1.42, C119 1.42, Mg106 2.32", "C119": "H124 1.08, C120 1.42, C118 1.42, Mg106 2.32", "C120": "H125 1.08, C119 1.42, C121 1.42, Mg106 2.32", "C121": "H126 1.08, C120 1.42, C117 1.42, Mg106 2.32"}, "hirshfeld_charges_e": {"Mg106": 0.47, "C117": -0.1, "C118": -0.1, "C119": -0.1, "C120": -0.1, "C121": -0.1}, "homo_lumo_gap_eV": {"r²SCAN+rVV10": 5.28, "HSE06-D3(BJ)": 5.42}}, {"state": "the adsorbed complex", "is": "a minimum off the path, which may lie at another site", "lengths_Å": {"Mg106–C117": 4.35, "Mg106–C118": 4.46, "Mg106–C119": 3.51, "Mg106–C120": 2.56, "Mg106–C121": 3.3, "Mg106–O100": 1.99, "Mg106–O61": 2.04}, "bonded_neighbours_Å": {"O61": "H99 0.98, Zn60 1.98, Zn75 2.12, Mg106 2.04", "O100": "H101 0.96, Zn73 1.99, Zn75 2.24, Mg106 1.99", "Mg106": "O100 1.99, O61 2.04, C111 2.33, C107 2.33, C108 2.39, C110 2.40, C109 2.43, C120 2.56", "C117": "H122 1.08, C118 1.39, C121 1.44", "C118": "H123 1.08, C117 1.39, C119 1.42", "C119": "H124 1.08, C120 1.39, C118 1.42", "C120": "H125 1.09, C119 1.39, C121 1.47, Mg106 2.56", "C121": "H126 1.09, C117 1.44, C120 1.47, In63 2.31"}, "hirshfeld_charges_e": {"O61": -0.29, "O100": -0.3, "Mg106": 0.45, "C117": -0.06, "C118": -0.07, "C119": -0.05, "C120": -0.09, "C121": -0.11}, "gap_eV": {"r²SCAN+rVV10": 1.29, "HSE06-D3(BJ)": 2.02}, "dipole_e_Å": -0.58, "other_bonds_since_the_reactants": "Ga58–O67, O61–Mg106, In63–C121, Zn73–O100 and O100–Mg106 formed, and In63–O100 and O67–Zn73 parted"}, {"state": "the path's start", "is": "a minimum", "energy_eV": -1.89, "lengths_Å": {"H95–C117": 2.31, "Mg106–O94": 2.02, "O94–H95": 0.98, "Mg106–C117": 3.77, "Mg106–C118": 2.98, "Mg106–C119": 2.47, "Mg106–C120": 3.15, "Mg106–C121": 3.86}, "other_bonds_since_the_reactants": "Zn62–C121 and O100–Mg106 formed, and Zn62–O80 and Zn75–O100 parted"}, {"state": "the saddle", "is": "a saddle", "energy_eV": -1.18, "lengths_Å": {"H95–C117": 1.34, "Mg106–O94": 1.96, "O94–H95": 1.33, "Mg106–C117": 3.32, "Mg106–C118": 2.71, "Mg106–C119": 2.78, "Mg106–C120": 3.51, "Mg106–C121": 3.83}, "angles_deg": {"O94–H95–C117": 164, "Mg106–C117–H95": 41, "H95–O94–Mg106": 96, "C117–Mg106–O94": 53, "C118–Mg106–O94": 78, "C119–Mg106–O94": 89, "C120–Mg106–O94": 71, "C121–Mg106–O94": 53}, "imaginary_wavenumber_per_cm": 1012, "bonded_neighbours_Å": {"O94": "Zn62 1.91, Zn73 1.92, Mg106 1.96", "H95": "C117 1.34", "Mg106": "O94 1.96, O100 1.99, C110 2.36, C109 2.36, C108 2.45, C111 2.46, C107 2.51, C118 2.71", "C117": "H122 1.09, H95 1.34, C118 1.45, C121 1.45", "C118": "H123 1.08, C119 1.38, C117 1.45, Mg106 2.71", "C119": "H124 1.09, C118 1.38, C120 1.43", "C120": "H125 1.08, C121 1.38, C119 1.43", "C121": "H126 1.09, C120 1.38, C117 1.45"}, "hirshfeld_charges_e": {"O94": -0.34, "H95": 0.05, "Mg106": 0.43, "C117": -0.1, "C118": -0.06, "C119": -0.07, "C120": -0.07, "C121": -0.07}, "gap_eV": {"r²SCAN+rVV10": 0.81, "HSE06-D3(BJ)": 1.49}, "dipole_e_Å": -0.79, "other_bonds_since_the_reactants": "O100–Mg106 formed, and Zn75–O100 parted"}, {"state": "the path's end", "is": "a minimum", "energy_eV": -1.59, "lengths_Å": {"H95–C117": 1.1, "Mg106–O94": 1.89, "O94–H95": 2.57, "Mg106–C117": 3.77, "Mg106–C118": 2.99, "Mg106–C119": 2.97, "Mg106–C120": 3.73, "Mg106–C121": 4.13}, "bonded_neighbours_Å": {"O94": "Zn62 1.85, Zn73 1.88, Mg106 1.89", "H95": "C117 1.10", "Mg106": "O94 1.89, O100 1.99, C109 2.36, C110 2.37, C108 2.41, C111 2.43, C107 2.45", "C117": "H95 1.10, H122 1.10, C118 1.49, C121 1.50", "C118": "H123 1.08, C119 1.35, C117 1.49", "C119": "H124 1.09, C118 1.35, C120 1.46", "C120": "H125 1.08, C121 1.35, C119 1.46", "C121": "H126 1.09, C120 1.35, C117 1.50"}, "hirshfeld_charges_e": {"O94": -0.42, "H95": 0.05, "Mg106": 0.42, "C117": -0.07, "C118": -0.03, "C119": -0.04, "C120": -0.04, "C121": -0.04}, "gap_eV": {"r²SCAN+rVV10": 1.12, "HSE06-D3(BJ)": 1.82}, "dipole_e_Å": -0.54, "other_bonds_since_the_reactants": "O100–Mg106 formed, and Zn75–O100 parted"}, {"state": "the surface after the step", "is": "a minimum", "lengths_Å": {"Mg106–O94": 1.89}, "bonded_neighbours_Å": {"O94": "Zn62 1.87, Zn73 1.89, Mg106 1.89", "Mg106": "O94 1.89, O100 1.98, C110 2.34, C109 2.35, C108 2.37, C111 2.37, C107 2.39"}, "hirshfeld_charges_e": {"O94": -0.44, "Mg106": 0.46}, "gap_eV": {"r²SCAN+rVV10": 1.08, "HSE06-D3(BJ)": 1.78}, "band_edges_from_the_vacuum_eV": {"r²SCAN+rVV10": {"highest_filled": -5.58, "lowest_empty": -4.51}, "HSE06-D3(BJ)": {"highest_filled": -6.01, "lowest_empty": -4.23}}, "dipole_e_Å": -0.7, "other_bonds_since_the_reactants": "O100–Mg106 formed, and Zn75–O100 parted"}, {"state": "the leaving gas", "is": "a molecule of C₅H₆", "lengths_Å": {"H95–C117": 1.1}, "bonded_neighbours_Å": {"H95": "C117 1.10", "C117": "H122 1.10, H95 1.10, C118 1.50, C121 1.50", "C118": "H123 1.08, C119 1.35, C117 1.50", "C119": "H124 1.08, C118 1.35, C120 1.46", "C120": "H125 1.08, C121 1.35, C119 1.46", "C121": "H126 1.08, C120 1.35, C117 1.50"}, "hirshfeld_charges_e": {"H95": 0.06, "C117": -0.07, "C118": -0.05, "C119": -0.06, "C120": -0.06, "C121": -0.05}, "homo_lumo_gap_eV": {"r²SCAN+rVV10": 4.14, "HSE06-D3(BJ)": 4.99}}]}, "structures": {"about": "Positions in Å of the reacting groups and the atoms that hold them, with the vacuum along +z. The slab is periodic in its plane, so two bonded atoms may be printed a cell apart. The minima and saddles are r²SCAN+rVV10's.", "the path's start": "Zn62 8.96 11.66 16.50; Zn73 10.15 8.59 16.29; O94 9.99 10.20 17.44; H95 9.31 10.01 18.12; O100 12.47 12.23 17.86; Mg106 11.38 10.84 18.76; C107 13.46 9.62 19.21; C108 12.46 8.67 18.89; C109 11.45 8.74 19.87; C110 11.82 9.75 20.80; C111 13.06 10.29 20.39; H112 14.39 9.77 18.67; H113 12.48 7.98 18.05; H114 10.56 8.13 19.91; H115 11.27 10.03 21.69; H116 13.62 11.05 20.91; C117 7.65 11.34 19.04; C118 8.68 11.20 19.97; C119 9.63 12.26 19.76; C120 9.15 13.06 18.71; C121 7.94 12.48 18.22; H122 6.78 10.70 18.96; H123 8.75 10.44 20.73; H124 10.46 12.50 20.41; H125 9.59 13.98 18.35; H126 7.20 13.03 17.63", "the saddle": "Zn62 9.52 11.17 15.88; Zn73 10.20 8.54 16.45; O94 10.04 10.18 17.43; H95 8.98 10.42 18.19; O100 12.44 12.21 17.84; Mg106 11.37 10.78 18.73; C107 13.57 9.62 19.12; C108 12.56 8.64 18.93; C109 11.61 8.79 19.97; C110 12.03 9.86 20.80; C111 13.24 10.37 20.27; H112 14.46 9.75 18.52; H113 12.53 7.89 18.15; H114 10.73 8.17 20.10; H115 11.54 10.19 21.70; H116 13.82 11.18 20.70; C117 8.07 11.00 18.99; C118 9.05 11.36 19.99; C119 9.53 12.63 19.69; C120 8.78 13.15 18.58; C121 7.86 12.20 18.19; H122 7.30 10.25 19.17; H123 9.36 10.73 20.81; H124 10.30 13.16 20.24; H125 8.90 14.14 18.15; H126 7.15 12.31 17.38", "the path's end": "Zn62 9.47 11.23 16.03; Zn73 10.22 8.59 16.47; O94 10.18 10.22 17.41; H95 7.94 10.35 18.66; O100 12.45 12.31 17.93; Mg106 11.52 10.70 18.65; C107 13.61 9.53 19.18; C108 12.57 8.58 19.05; C109 11.62 8.82 20.07; C110 12.07 9.94 20.83; C111 13.30 10.37 20.27; H112 14.50 9.59 18.57; H113 12.50 7.79 18.31; H114 10.71 8.26 20.24; H115 11.59 10.35 21.70; H116 13.92 11.18 20.65; C117 7.84 11.31 19.20; C118 9.03 11.56 20.06; C119 9.60 12.73 19.69; C120 8.84 13.30 18.58; C121 7.81 12.49 18.27; H122 6.91 11.23 19.79; H123 9.33 10.92 20.87; H124 10.47 13.19 20.15; H125 9.06 14.26 18.11; H126 7.07 12.66 17.51"}, "notes_on_the_results": {"doubts": ["The path starts where Mg106–C117, Mg106–C120 and Mg106–C121 parted already. No path up to there was converged, so a higher saddle may come first."]}, "run_times": ["search for the step's paths with the learned potential PET-MAD and D3(BJ) (126 atoms): 6,080 s on 16 vCPUs (AMD EPYC).", "first guesses at the step's saddles with the learned potential PET-MAD and D3(BJ) (126 atoms): 482 s on 16 vCPUs (AMD EPYC).", "searches for saddles and their ends with a learned potential, and not DFT, 3 runs (126 atoms): 28 to 310 s each on one shared H100.", "turning groups about their bonds, with no energies: 3 s on 4 vCPUs (AMD EPYC).", "relaxations with a learned potential, and not DFT, 2 runs (115 to 126 atoms): 39 to 53 s each on one shared H100.", "checks of the proposed structures with the learned potential PET-MAD and D3(BJ), 2 runs (126 atoms): 70 to 308 s each on 8 vCPUs (AMD EPYC).", "r²SCAN+rVV10 relaxation in VASP, with the learned potential PET-MAD choosing the steps, 11 runs (105 to 126 atoms): 822 to 11,158 s each on 32 vCPUs (AMD EPYC, Intel Xeon).", "r²SCAN+rVV10 single point in VASP, after a rough start in RPBE, 14 runs (105 to 126 atoms): 589 to 1,453 s each on 32 vCPUs (AMD EPYC, Intel Xeon).", "r²SCAN+rVV10 relaxation of a molecule in VASP, with the learned potential PET-MAD choosing the steps, 4 runs (11 to 21 atoms): 143 to 1,974 s each on 8 vCPUs (AMD EPYC, Intel Xeon).", "r²SCAN+rVV10 single point of a molecule in VASP, after a rough start in RPBE, 3 runs (11 to 21 atoms): 94 to 213 s each on 8 vCPUs (AMD EPYC, Intel Xeon).", "r²SCAN+rVV10 search for saddles and their ends in VASP, with the learned potential PET-MAD choosing the steps, 3 runs (126 atoms): 21,700 to 56,477 s each on 32 vCPUs (AMD EPYC, Intel Xeon).", "search for the lowest product with the learned potential PET-MAD and D3(BJ) (126 atoms): 792 s on 16 vCPUs (AMD EPYC).", "relaxations with the learned potential PET-MAD and D3(BJ) (115 atoms): 245 s on 16 vCPUs (AMD EPYC).", "rev-vdW-DF2 single point in VASP, after a rough start in RPBE, 6 runs (105 to 126 atoms): 678 to 2,351 s each on 16 vCPUs (AMD EPYC, Intel Xeon).", "RPBE single point in VASP, after a rough start in RPBE, 6 runs (105 to 126 atoms): 417 to 992 s each on 16 vCPUs (AMD EPYC, Intel Xeon).", "HSE06-D3(BJ) single point in VASP, after a rough start in RPBE, 6 runs (105 to 126 atoms): 1,097 to 1,252 s each on 32 vCPUs (AMD EPYC, Intel Xeon).", "rev-vdW-DF2 single point of a molecule in VASP, after a rough start in RPBE, 2 runs (11 to 21 atoms): 149 to 155 s each on 8 vCPUs (AMD EPYC, Intel Xeon).", "RPBE single point of a molecule in VASP, after a rough start in RPBE, 2 runs (11 to 21 atoms): 50 to 100 s each on 8 vCPUs (AMD EPYC).", "HSE06-D3(BJ) single point of a molecule in VASP, after a rough start in RPBE, 2 runs (11 to 21 atoms): 40 to 111 s each on 8 vCPUs (AMD EPYC, Intel Xeon).", "r²SCAN+rVV10 force constants by finite differences in VASP, 5 runs (105 to 126 atoms): 2,873 to 15,893 s each on 32 vCPUs (AMD EPYC, Intel Xeon).", "r²SCAN+rVV10 force constants by finite differences in VASP, 2 runs (11 to 21 atoms): 3,157 to 4,976 s each on 8 vCPUs (AMD EPYC, Intel Xeon)."]}